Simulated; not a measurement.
{"formula": "Ba2AuSn", "space_group": "P4/mmm", "property": "optical response and colour of a metal", "method": {"name": "r²SCAN", "program": "dft", "known_error": "In our tests on 21 metals, its reflectance near 633 nm missed the measured one by 4 percentage points in the median, but by 19 to 28 in copper, TiN and AuAl₂, and in an earlier test by 38 in VN."}, "notes": ["The spectrum is that of independent particles, without local fields or spin–orbit coupling. The free electrons' damping isn't calculated, but taken as 0.1 eV. The transitions between bands are smeared by 0.1 eV, and their lifetimes, which would smooth peaks and dips, are left out.", "A reflectance is a flat surface's at normal incidence, and the colour is that of its mirror reflection in daylight. They and ε are means over polarisations. The film is free-standing and has that mean ε, and the sunlight is AM1.5G. The sphere is far smaller than the wavelength, and a value for a range is a mean over photon energy. The dip is the lowest clear local minimum from 390 to 750 nm, and its place is only rough.", "r²SCAN puts the filled d bands of Au too high, so any transitions from them begin too low, in a true metal by some tenths of an eV.", "The lowest plasmon is taken as the first energy at which ε₁ rises through zero with an ε₂ under 2, or under 5 if that zero is sharp. The strongest peak of energy loss can lie far higher. Over 8 eV ε₁ often grazes zero, so the plasmon can be many eV wide, and another zero could have counted. Its energy hasn't been tested against measurement."], "values": {"unscreened_plasma_energy_of_free_electrons_eV": 4.01, "least_unscreened_plasma_energy_over_polarisations_eV": 2.42, "polarisation_of_plasmon_and_onset": "across c", "lowest_plasmon_eV": 9.45, "interband_onset_eV": null, "reflectance_percent": {"450 nm": 47, "550 nm": 53, "633 nm": 53, "650 nm": 51}, "permittivity_at_633_nm": {"ε1": -2.1, "ε2": 18}, "dip_in_reflectance": {"wavelength_nm": 690, "reflectance_percent": 50}, "interband_ε2": {"0.5 eV": 32, "0.75 eV": 18, "1 eV": 16, "1.25 eV": 16, "1.5 eV": 16, "2 eV": 17, "3 eV": 6.2, "5 eV": 5.6}, "plasmonic_quality_−ε1/ε2_at_633_nm": 0.12, "colour_CIELAB": {"L*": 78, "a*": -1, "b*": 6, "C*": 6}, "sunlight_absorbed_by_an_opaque_piece_percent": 45, "daylight_through_a_10_nm_film_percent": 33, "width_of_hyperbolic_range_eV": 0.17, "absorption_of_a_small_sphere_in_water_um2_per_um3": {"400 to 700 nm": 27, "700 to 1350 nm": 8.6}, "mean_interband_ε2_from_800_to_2500_nm": 18}, "structure": {"cell": {"a": 4.005, "c": 8.66}, "sites": [["Ba", "2g", 0, 0, 0.2368], ["Au", "1c", 0.5, 0.5, 0], ["Sn", "1d", 0.5, 0.5, 0.5]], "relaxed_in": "r²SCAN", "starting_structure": "a calculated one from the Alexandria database"}, "ground_state": {"method": "r²SCAN", "program": "dft", "energy_above_hull_meV_per_atom": 82, "magnetic_order": "none"}, "notes_on_the_results": {"notes": ["The free electrons' plasma energy is 4.01 eV (4.6 across c and 2.4 along c). The plasmon is given for light polarised across c, where the crystal conducts best. That polarisation's ε₁ first rises through zero at 2.87 eV, but with an ε₂ of 6.0 that is too damped to count as a plasmon. The lowest zero that is sharp, or has little loss, is the plasmon at 9.45 eV.", "Up to 8 eV, the mean ε₂ of the transitions between bands has a local peak of 5.7 at 5.0 eV. For light polarised across c, the ε₂ of the transitions between bands is already over 1 at 0.3 eV, the lowest energy that is looked at, so no onset is given. A clear window, in which it stays under 1 just above the plasmon, is looked for only where the plasmon lies under 5 eV.", "At 633 nm, by axis, ε is −1.3 + 13i across c and −3.9 + 28i along c. Depending on the polarisation, it reflects 48% across c and 61% along c, a contrast of 13 points.", "The absorption of a small sphere of it in water has no strong, clear peak between 0.5 and 5 eV, but rises to 70 μm² per μm³ by 5 eV. The sphere's plasmon needs ε₁ near −3.5 and a small ε₂.", "From 0.67 eV to 0.84 eV the crystal is hyperbolic: ε₁ is negative for one polarisation and positive for another, and in both larger in size than ε₂. The loss matters least at 0.74 eV, where ε is −36 + 24i across c and 18 + 16i along c. Its lower end is set by the positive ε₁, and just beyond it ε is 15 + 15i along c. Its upper end is set by the positive ε₁, and just beyond it ε is 19 + 19i along c."]}, "run_times": {"this_property": ["r²SCAN single point with independent-particle optics (4 atoms, 432 k-points, 77 bands, k·p interpolation between the k-points): 40 s on 4 vCPUs (AMD EPYC)."]}}